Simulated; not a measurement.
{"material": "amorphous Al₈₁Hf₁₉ oxide", "family": "amorphous high-κ oxides", "design": {"base": "Al", "second": "Hf", "second_percent": 19, "third": null, "third_percent": 0, "fourth": null, "fourth_percent": 0, "nitrogen": 0}, "nominal_atomic_percent": {"Al": 31.21, "Hf": 7.32, "O": 61.46}, "method": "One cell of this glass, which learned potentials quenched from the melt and DFT then relaxed. One cell's values scatter about the glass's. Springs kept the hot anions from pairing. So fast a quench leaves more disorder than a real glass has, and the composition may really crystallise or unmix. VASP then calculated the cells in r²SCAN+rVV10 at one k-point, without spin. A cell counts as relaxed if no force is over 0.15 eV/Å. A learned potential proposes how the ions follow a strain or a field, and directions in which it slides are pinned. That can leave one cell's modulus a fifth too high. The moduli are Voigt's averages, an upper bound. Neighbours are counted within 1.32 times the cation's usual distance to its three nearest anions, and their means are over the cations. The mean bond length averages each kind of bond's median. The formation energy is from the elements' crystals and molecules, whose runs had their own cutoff and k-meshes, with no correction. The electrons' responses are plain r²SCAN's. The spectrum is of independent electrons on a finer mesh, with the empty bands raised by HSE06's shift. Tauc's line is fitted where α is 30,000 to 200,000 per cm, and no gap is given where it ends well below the cells' lowest transitions. The index is at 633 nm, from ε∞ in a finite field, with that spectrum's dispersion.", "check_against_measurements": {"summary": "Against measurements on dense films and bulk glasses of oxides and oxynitrides, this method's mean error, and its root-mean-square error in a change, were: density 1% low and 5% (45 cases); Young's modulus 18% low and 21% (29 cases); index 1% high and 3% (34 cases); dielectric constant κ 3% low and 37% (76 cases); Tauc gap 13% low and 23% (31 cases, and 1 with no value). Over amorphous materials of all sorts, they were 1% high and 2% for 50 bond lengths, and 1% high and 13% for 53 coordination numbers. No formation energy or thermal conductivity was compared.", "properties": {"density": {"bar": "met", "least_change_taken_as_resolved": "12%"}, "Young's modulus": {"bar": "missed, with an error in a change of 21% (23% among films), against a bar of 11% and 64% for predicting no change", "least_change_taken_as_resolved": "26%"}, "refractive index": {"bar": "missed, with an error in a change of 4.1% among films, against a bar of 3.5% and 19% for predicting no change", "least_change_taken_as_resolved": "7%"}, "dielectric constant κ": {"bar": "missed, with an error in a change of 37% (45% among films), against a bar of 15% and 90% for predicting no change", "least_change_taken_as_resolved": "57%"}, "Tauc gap": {"bar": "missed, with an error in a change of 23%, against a bar of 9% and 39% for predicting no change", "least_change_taken_as_resolved": "26%"}, "mean bond length": {"bar": "missed, with an error in a change of 2.7% among films, against a bar of 2% and 22% for predicting no change", "least_change_taken_as_resolved": "4%"}, "mean coordination number": {"bar": "missed, with an error in a change of 13% (15% among films), against a bar of 10% and 69% for predicting no change", "least_change_taken_as_resolved": "17%"}}}, "atoms_in_the_cell": {"Al": 32, "Hf": 8, "O": 64}, "density_g_per_cm3": 4.774, "youngs_modulus_gpa": 165.738, "mean_coordination": 4.95, "mean_bond_length_angstrom": 1.878, "formation_energy_ev_per_atom": -3.34, "static_dielectric_constant": 9.578, "refractive_index": 1.776, "tauc_gap_ev": 6.017, "bulk_modulus_gpa": 139.363, "shear_modulus_gpa": 63.658, "electronic_dielectric_constant": 3.097, "hse06_gap_between_levels_at_gamma_ev": 5.659, "failures": [], "structure_from_the_learned_potential": {"cubic_cell_side_angstrom": 10.495, "positions_angstrom": {"Al": [[1.758, 8.944, 6.365], [5.518, 8.858, 0.309], [9.701, 6.203, 2.609], [9.707, 3.987, 7.803], [7.994, 6.715, 10.204], [3.812, 3.358, 6.262], [1.077, 4.701, 0.935], [7.375, 0.197, 3.761], [8.166, 8.69, 1.484], [6.582, 10.184, 7.09], [1.208, 3.764, 3.904], [5.484, 8.4, 3.308], [0.334, 1.789, 9.781], [3.322, 5.182, 9.12], [1.547, 7.082, 3.64], [2.21, 10.163, 3.439], [9.993, 0.745, 1.761], [9.849, 1.208, 4.292], [0.367, 6.498, 8.72], [6.045, 2.896, 3.275], [1.847, 1.472, 5.835], [3.593, 0.533, 8.151], [8.663, 3.946, 4.831], [4.653, 0.706, 4.041], [4.478, 5.715, 4.006], [2.81, 8.135, 8.796], [5.488, 6.919, 7.526], [7.26, 6.381, 5.139], [0.485, 9.592, 10.418], [8.004, 7.849, 7.742], [6.38, 2.081, 5.918], [9.514, 8.573, 5.139]], "Hf": [[5.342, 4.62, 0.907], [2.669, 2.001, 1.136], [2.019, 5.769, 6.327], [2.936, 7.451, 1.248], [9.485, 0.484, 7.337], [6.777, 4.366, 8.139], [5.516, 1.515, 9.984], [8.372, 3.597, 0.524]], "O": [[1.514, 7.408, 7.713], [3.088, 1.733, 7.028], [8.108, 9.582, 7.899], [2.188, 3.019, 5.132], [2.134, 7.597, 5.3], [7.17, 9.077, 2.94], [10.155, 2.374, 8.243], [8.79, 10.215, 4.903], [7.152, 8.285, 0.063], [4.941, 7.953, 1.716], [4.766, 2.344, 4.852], [1.56, 8.259, 10.184], [9.498, 1.926, 0.486], [0.016, 9.21, 6.46], [1.444, 5.588, 9.803], [9.817, 4.624, 1.537], [7.094, 5.385, 0.447], [10.19, 7.608, 3.808], [3.606, 5.632, 0.472], [5.961, 0.018, 0.53], [6.953, 6.567, 8.599], [4.314, 9.49, 3.937], [7.005, 2.793, 9.542], [1.091, 5.417, 4.504], [8.674, 1.102, 2.907], [1.14, 0.609, 0.706], [6.908, 3.252, 1.753], [6.016, 1.125, 3.016], [9.575, 9.649, 1.045], [5.059, 4.599, 9.251], [1.956, 8.667, 2.591], [3.269, 6.567, 3.118], [5.135, 4.458, 2.986], [5.361, 0.449, 8.183], [0.135, 0.097, 9.007], [3.223, 1.012, 2.838], [8.778, 4.601, 9.186], [6.193, 0.283, 5.358], [5.541, 3.163, 7.055], [2.856, 4.341, 7.614], [1.399, 3.097, 10.392], [0.265, 5.291, 7.358], [3.844, 6.728, 8.139], [7.665, 1.351, 6.99], [1.052, 6.308, 1.952], [8.417, 5.512, 4.034], [1.853, 3.604, 2.263], [9.308, 7.301, 9.009], [4.01, 8.464, 10.047], [8.436, 4.088, 6.599], [0.11, 1.359, 5.901], [4.513, 2.778, 0.824], [7.254, 2.931, 4.593], [6.075, 8.462, 7.088], [8.361, 7.496, 5.993], [5.845, 6.911, 4.19], [3.448, 1.122, 9.8], [6.252, 5.699, 6.45], [0.61, 0.583, 3.213], [3.783, 5.065, 5.449], [10.043, 3.092, 4.151], [2.201, 10.345, 5.223], [8.814, 7.074, 1.38], [2.816, 9.534, 7.709]]}}, "structure_relaxed_by_dft": {"cubic_cell_side_angstrom": 10.486, "positions_angstrom": {"Al": [[1.759, 8.935, 6.362], [5.51, 8.846, 0.309], [9.698, 6.202, 2.603], [9.707, 3.975, 7.793], [7.986, 6.708, 10.195], [3.81, 3.359, 6.26], [1.087, 4.701, 0.929], [7.368, 0.203, 3.757], [8.156, 8.685, 1.478], [6.579, 10.182, 7.084], [1.209, 3.766, 3.894], [5.476, 8.388, 3.299], [0.351, 1.776, 9.767], [3.309, 5.164, 9.12], [1.544, 7.086, 3.636], [2.225, 10.154, 3.439], [9.994, 0.742, 1.758], [9.845, 1.209, 4.286], [0.363, 6.493, 8.705], [6.039, 2.903, 3.272], [1.849, 1.476, 5.83], [3.591, 0.533, 8.147], [8.661, 3.946, 4.825], [4.654, 0.712, 4.034], [4.469, 5.713, 4.006], [2.802, 8.127, 8.793], [5.472, 6.91, 7.518], [7.249, 6.378, 5.134], [0.481, 9.571, 10.412], [7.983, 7.841, 7.735], [6.373, 2.086, 5.916], [9.505, 8.573, 5.135]], "Hf": [[5.338, 4.613, 0.905], [2.667, 2.004, 1.138], [2.011, 5.762, 6.314], [2.931, 7.437, 1.248], [9.478, 0.483, 7.329], [6.78, 4.366, 8.142], [5.513, 1.511, 9.983], [8.375, 3.589, 0.524]], "O": [[1.512, 7.403, 7.699], [3.088, 1.734, 7.024], [8.101, 9.573, 7.89], [2.185, 3.026, 5.13], [2.137, 7.593, 5.293], [7.161, 9.069, 2.937], [10.155, 2.362, 8.235], [8.782, 10.216, 4.907], [7.143, 8.278, 0.056], [4.952, 7.913, 1.707], [4.765, 2.347, 4.853], [1.549, 8.235, 10.171], [9.502, 1.918, 0.478], [0.016, 9.205, 6.455], [1.431, 5.582, 9.791], [9.815, 4.621, 1.538], [7.094, 5.37, 0.428], [10.183, 7.611, 3.803], [3.577, 5.604, 0.486], [5.95, 0.012, 0.544], [6.94, 6.553, 8.592], [4.302, 9.488, 3.907], [6.997, 2.791, 9.545], [1.083, 5.419, 4.492], [8.673, 1.098, 2.9], [1.148, 0.6, 0.698], [6.902, 3.255, 1.75], [6.016, 1.135, 3.012], [9.567, 9.638, 1.044], [5.049, 4.59, 9.257], [1.955, 8.668, 2.578], [3.264, 6.568, 3.119], [5.132, 4.458, 2.99], [5.358, 0.45, 8.178], [0.134, 0.08, 8.997], [3.224, 1.024, 2.842], [8.781, 4.584, 9.178], [6.187, 0.28, 5.35], [5.535, 3.17, 7.054], [2.851, 4.335, 7.607], [1.401, 3.095, 10.387], [0.269, 5.28, 7.346], [3.84, 6.722, 8.157], [7.655, 1.355, 6.986], [1.048, 6.308, 1.951], [8.408, 5.511, 4.029], [1.859, 3.609, 2.262], [9.291, 7.286, 8.987], [3.989, 8.477, 10.053], [8.431, 4.086, 6.593], [0.113, 1.363, 5.896], [4.513, 2.768, 0.833], [7.253, 2.933, 4.589], [6.066, 8.457, 7.093], [8.348, 7.497, 5.985], [5.835, 6.908, 4.189], [3.44, 1.125, 9.792], [6.245, 5.694, 6.444], [0.621, 0.59, 3.206], [3.782, 5.067, 5.454], [10.039, 3.091, 4.147], [2.194, 10.337, 5.222], [8.797, 7.065, 1.376], [2.813, 9.527, 7.704]]}}, "run_times": ["melt and quench on the learned potential PET-MAD-S 1.6 (with VASP's single points, to correct its pressure), 6 runs (101 to 104 atoms): 5,452 to 6,946 s each on 4 vCPUs (AMD EPYC).", "r²SCAN+rVV10 relaxation in VASP, 6 runs (101 to 104 atoms): 208 to 394 s each on 16 vCPUs (AMD EPYC, Intel Xeon).", "r²SCAN response to a field in VASP, 4 runs (101 to 104 atoms): 683 to 1,228 s each on 16 vCPUs (AMD EPYC, Intel Xeon).", "r²SCAN+rVV10 force constants in VASP, 4 runs (101 to 104 atoms): 457 to 746 s each on 16 vCPUs (AMD EPYC, Intel Xeon).", "r²SCAN+rVV10 elastic constants in VASP, 6 runs (101 to 104 atoms): 639 to 912 s each on 16 vCPUs (AMD EPYC, Intel Xeon).", "HSE06 levels in VASP, 4 runs (101 to 104 atoms): 165 to 255 s each on 16 vCPUs (AMD EPYC).", "r²SCAN optical spectrum in VASP, 4 runs (101 to 104 atoms): 338 to 632 s each on 16 vCPUs (AMD EPYC, Intel Xeon)."]}